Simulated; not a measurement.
{"formula": "C13H13AgN4O3S", "space_group": "P-1", "property": "relaxed structure and formation energy", "method": {"name": "r²SCAN+rVV10", "program": "dft", "known_error": "On molecular and organic crystals with hydrogen in our tests, none with a Hubbard U, it put 14 formation energies 0.1 eV per atom below their measured enthalpies, and made volumes 5% too small, on average. Its competing phases and elements may have used any of our builds. Put on one zero, their energies agreed within 0.13 meV per atom in nine of ten, but about one magnetic run in fifty ended in another state."}, "notes": ["The hull is built from a list of measured and predicted phases of these elements, in the same method. Most of those were relaxed by a learned potential and then loosely by DFT, which in a few left the potential's cell as it was.", "In our tests the cohesive energies of 22 transition metals missed by 0.4 eV per atom on average, and a compound carries its elements' errors in proportion.", "The formation energy leaves out zero-point energy, which matters with so much hydrogen.", "An organic compound can lie far above the hull and still keep, since its bonds change only over high barriers.", "The groups are judged by their atoms' distances, and leave out bonds to metals.", "A label such as C1 counts that element's sites, in the structure's order.", "The formation energy is relative to fcc Ag, graphite, O₂ molecules, N₂ molecules, H₂ molecules and orthorhombic S₈.", "Our list of phases has no other structure of this formula, so none was compared.", "r²SCAN+rVV10 puts Cu's and Ag's filled d levels too high, so such a compound's gap is typically 0.6 to 1.1 eV too narrow, and can close."], "values": {"formation_energy_eV_per_atom": -0.127, "energy_above_hull_meV_per_atom": 281, "cohesive_energy_eV_per_atom": 4.83, "band_gap_eV": 1.85, "gap_is_direct": false, "least_direct_gap_eV": 1.88, "density_g_per_cm3": 1.99, "volume_Å3_per_atom": 9.83, "magnetic_order": "none", "covalent_groups_of_non_metals_per_formula_unit": {"C12H10N4": 1, "CH3O3S": 1}, "dimensions_of_bonding": 1, "is_polar": false, "nearest_neighbours_Å": {"C–H": 1.08, "C–N": 1.29, "C–C": 1.38, "O–S": 1.46, "Ag–N": 2.16}, "neighbours": {"Ag": "2 N at 2.16 and 2.17 Å (168° apart), 1 O at 2.62 Å and 1 Ag at 2.98 Å [AgN₂O, with angles of 88, 99 and 168°; 2 more O at 3.04 to 3.09 Å]", "C1 and C12": "3 C at 1.40 to 1.45 Å", "C2, C4, C5, C8, C10 and C13": "1 H at 1.08 to 1.09 Å, 1 N at 1.29 to 1.35 Å and 1 C at 1.39 to 1.45 Å (N–C–C 120 to 122°)", "C3, C6, C7 and C9": "1 H at 1.08 Å and 2 C at 1.38 to 1.40 Å (C–C–C 119°)", "C11": "3 H at 1.09 Å and 1 S at 1.78 Å", "O1": "1 S at 1.47 Å and 1 Ag at 2.62 Å (S–O–Ag 146°)", "O2 and O3": "1 S at 1.46 to 1.47 Å", "N1 and N3": "2 C at 1.33 to 1.35 Å (119° apart) and 1 Ag at 2.16 to 2.17 Å", "N2 and N4": "1 C at 1.29 Å and 1 N at 1.38 Å (C–N–N 111 to 113°)", "H1, H2, H3, H4, H5, H6, H7, H8, H9, H10, H11, H12 and H13": "1 C at 1.08 to 1.09 Å", "S": "3 O (1 at 1.46 and 2 at 1.47 Å) and 1 C at 1.78 Å"}, "lowest_mixture_of_other_formulas": [{"formula": "NH4CH2O2N", "space_group": "Ibam", "share_of_atoms": 0.471, "formation_energy_eV_per_atom": -0.731, "structure_is_from": "the Materials Project"}, {"formula": "C", "share_of_atoms": 0.329}, {"formula": "(NH4)2S", "space_group": "Fm-3m", "share_of_atoms": 0.157, "formation_energy_eV_per_atom": -0.377, "structure_is_from": "OQMD"}, {"formula": "Ag2S", "space_group": "P2_1/c", "share_of_atoms": 0.043, "formation_energy_eV_per_atom": -0.107, "structure_is_from": "the Materials Project"}], "energy_above_that_mixture_meV_per_atom": 281}, "structure": {"cell": {"a": 7.561, "b": 9.616, "c": 9.992, "alpha": 100.94, "beta": 90.21, "gamma": 104.96}, "sites": [["Ag", "2i", 0.1649, 0.0363, 0.4192], ["C", "2i", 0.0067, 0.2512, 0.1043], ["C", "2i", 0.0199, 0.1562, 0.192], ["C", "2i", 0.1183, 0.3948, 0.135], ["C", "2i", 0.1194, 0.7985, 0.0155], ["C", "2i", 0.1769, 0.7397, 0.4898], ["C", "2i", 0.2098, 0.6461, 0.5709], ["C", "2i", 0.2351, 0.4384, 0.2514], ["C", "2i", 0.2385, 0.3379, 0.3333], ["C", "2i", 0.3276, 0.7034, 0.6858], ["C", "2i", 0.3748, 0.9403, 0.6274], ["C", "2i", 0.4046, 0.2988, 0.881], ["C", "2i", 0.4155, 0.8533, 0.7142], ["C", "2i", 0.4567, 0.0862, 0.1683], ["O", "2i", 0.1235, 0.1453, 0.7207], ["O", "2i", 0.1618, 0.4094, 0.787], ["O", "2i", 0.3674, 0.3139, 0.6267], ["N", "2i", 0.1329, 0.1985, 0.3034], ["N", "2i", 0.2369, 0.9247, 0.0328], ["N", "2i", 0.2561, 0.8852, 0.5195], ["N", "2i", 0.3478, 0.9561, 0.1507], ["H", "2i", 0.0623, 0.9567, 0.8285], ["H", "2i", 0.0835, 0.7002, 0.3997], ["H", "2i", 0.1132, 0.4695, 0.0673], ["H", "2i", 0.1105, 0.7274, 0.0899], ["H", "2i", 0.1433, 0.5298, 0.5464], ["H", "2i", 0.323, 0.2724, 0.9667], ["H", "2i", 0.3248, 0.5484, 0.2804], ["H", "2i", 0.3261, 0.3665, 0.4259], ["H", "2i", 0.3495, 0.6314, 0.752], ["H", "2i", 0.437, 0.0575, 0.6465], ["H", "2i", 0.4508, 0.1567, 0.0957], ["H", "2i", 0.484, 0.2192, 0.8505], ["H", "2i", 0.4953, 0.4094, 0.9079], ["S", "2i", 0.2522, 0.2923, 0.7426]], "relaxed_in": "r²SCAN+rVV10", "before_relaxation": {"source": "a measured one from the Crystallography Open Database", "space_group": "P-1", "cell": {"a": 7.782, "b": 9.68, "c": 9.974, "alpha": 106.5, "beta": 91.12, "gamma": 106.5}, "sites": [["Ag", "2i", 0.1711, 0.0411, 0.4213], ["C", "2i", 0.0069, 0.253, 0.1082], ["C", "2i", 0.0209, 0.1579, 0.194], ["C", "2i", 0.1162, 0.3963, 0.1371], ["C", "2i", 0.1217, 0.7981, 0.0121], ["C", "2i", 0.1761, 0.7437, 0.4922], ["C", "2i", 0.2089, 0.6494, 0.5715], ["C", "2i", 0.2351, 0.4397, 0.2512], ["C", "2i", 0.2417, 0.3397, 0.3322], ["C", "2i", 0.3291, 0.706, 0.6849], ["C", "2i", 0.376, 0.9432, 0.63], ["C", "2i", 0.3873, 0.291, 0.8804], ["C", "2i", 0.4176, 0.8553, 0.7153], ["C", "2i", 0.4537, 0.0846, 0.1682], ["O", "2i", 0.1198, 0.1446, 0.7088], ["O", "2i", 0.1607, 0.4035, 0.7838], ["O", "2i", 0.3649, 0.3196, 0.6311], ["N", "2i", 0.1379, 0.2005, 0.3042], ["N", "2i", 0.2373, 0.9241, 0.0284], ["N", "2i", 0.2552, 0.8894, 0.5223], ["N", "2i", 0.3507, 0.9542, 0.149], ["H", "2i", 0.0603, 0.9418, 0.8315], ["H", "2i", 0.09, 0.6968, 0.4114], ["H", "2i", 0.1094, 0.4602, 0.0817], ["H", "2i", 0.1204, 0.7411, 0.0756], ["H", "2i", 0.1437, 0.5448, 0.5425], ["H", "2i", 0.3147, 0.2713, 0.9559], ["H", "2i", 0.317, 0.5391, 0.2792], ["H", "2i", 0.3284, 0.3779, 0.4125], ["H", "2i", 0.3511, 0.6463, 0.7403], ["H", "2i", 0.4421, 0.0475, 0.6551], ["H", "2i", 0.4445, 0.1407, 0.1056], ["H", "2i", 0.4457, 0.2119, 0.8476], ["H", "2i", 0.4795, 0.3896, 0.9159], ["S", "2i", 0.2471, 0.2911, 0.7397]]}}, "measured": ["Measured at 98 K: a = 7.782 Å, b = 9.680 Å, c = 9.974 Å, α = 106.50°, β = 91.12° and γ = 106.50° (Broker and Tiekink, Acta Crystallographica E, 2007; COD 2215502). The relaxed volume is 0.2% larger. In the measured cell, the relaxed fractional coordinates put every atom but H within 0.14 Å of its measured place, and every H within 0.29 Å. A measured place of H is often rough, above all where it was found with X-rays, which hardly see H and put it too near the atom that it is bonded to. One Ag atom's nearest O in the measured crystal lies at 2.51 Å, and in the relaxed one those two lie 2.62 Å apart. One Ag atom's 2 nearest N in the measured crystal lie at a mean of 2.24 Å, and in the relaxed one the same atoms lie at a mean of 2.16 Å. Either the calculation or the measurement may be at fault, since published coordinates are often much less sure than the cell."], "notes_on_the_results": {"notes": ["DFT reaches this structure both by itself and after a learned potential has taken the relaxation's first steps. No distortion of lower symmetry was looked for, except any that an order of spins or orbitals brings, so the crystal may be unstable against one.", "Through its 1 O and 2 N, Ag shares a corner with 1 S. Through its 3 O, S shares a corner with 1 Ag. That count leaves out C.", "The strongest bonds, judged by their lengths, form chains, and the shortest contact between those is H–H at 2.24 Å. Between atoms other than H it is Ag–N at 3.08 Å.", "No moments survive from a start with parallel spins.", "The band gap is indirect, from the zone-boundary point k = (0.5, 0, 0) to the zone-boundary point k = (0.5, 0, −0.5). The least direct gap lies at a point near k = (−0.33, 0.08, 0.22). Here k is in the reciprocal axes of the conventional cell."]}, "run_times": {"relaxation_and_ground_state": ["The learned potential PET-MAD, first guess at the structure, which DFT may not use (70 atoms): 51 s on 4 vCPUs (AMD EPYC).", "r²SCAN+rVV10 single point, 2 runs (70 atoms, 18 k-points, spin-polarised): 20 to 21 s each on 16 vCPUs (AMD EPYC).", "r²SCAN+rVV10 relaxation, 5 runs (70 atoms): from 15 s (18 k-points, 2 steps) to 62 s (18 k-points, 16 steps) on 16 vCPUs (AMD EPYC), summing to 2.8 min.", "r²SCAN+rVV10 single point with band energies, 3 runs (70 atoms, 18 k-points): from 18 s (bands at 15 k-points) to 30 s (bands at 80 k-points) on 16 vCPUs (AMD EPYC), summing to 75 s.", "Together these used 79 vCPU-minutes."]}}